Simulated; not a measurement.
{"formula": "MgGa2SiAs4", "space_group": "I-42m", "property": "surface energy and band edges", "of": {"face": "(0 0 1)", "termination": "half a plane of Ga, with 2 As at 1.39 Å beneath it as cut"}, "method": {"name": "r²SCAN on a slab, with HSE06 for the band edges that are marked so", "program": "dft", "known_error": "In our tests on ten faces, ionisation energies were on average 0.4 eV off in HSE06 and 0.8 in r²SCAN, and up to 1.1 and 1.7 too low (MgO), and seven faces' affinities 0.3 and 0.4 eV off on average, and up to 0.9 and 1.2; the surface energy is untested."}, "notes": ["The cut leaves half of one plane on each side, and a face that ends in a whole plane can have very different values.", "The cut breaks 12.0 Ga–As (2.47 Å) bonds per nm², for the two new faces together.", "The slab is bare and stoichiometric. A learned potential (PET-OMat) chose its cut and starting positions, from which r²SCAN relaxed it, with its middle held. A reconstruction may have been missed.", "The remaining notes are on the crystal's structure and ground state.", "The gap in r²SCAN is typically 20 to 30% too narrow, by our tests."], "caution": "Some of these results are doubtful; see the notes after them.", "structure": {"cell": {"a": 5.769, "c": 11.111}, "sites": [["Mg", "2a", 0, 0, 0], ["Ga", "4d", 0, 0.5, 0.25], ["Si", "2b", 0, 0, 0.5], ["As", "8i", 0.2341, 0.2341, 0.3751]], "relaxed_in": "r²SCAN", "starting_structure": "a calculated one from the Alexandria database", "slab": {"atoms": 32, "thickness_A": 22.2, "surface_cell": {"a": 5.77, "b": 5.77, "gamma": 90.0}}}, "values": {"surface_energy_J_per_m2": 0.86, "ionisation_energy_eV": 5.09, "electron_affinity_eV": 3.9, "ionisation_energy_hse06_eV": 5.25, "electron_affinity_hse06_eV": 3.7, "gap_at_face_eV": 1.19, "tensile_surface_stress_averaged_over_directions_N_per_m": -0.1, "outer_atoms_move_out_from_slab_middle_A": {"Ga": -1.21}}, "ground_state": {"method": "r²SCAN", "program": "dft", "energy_above_hull_meV_per_atom": 14, "magnetic_order": "none"}, "notes_on_the_results": {"notes": ["Relaxing moves Ga atoms by up to 1.2 Å, so the values are of a face that has rearranged, and may no longer end as it was cut."]}, "run_times": {"this_property": ["The learned potential PET-OMat, first guess at the structure, which DFT may not use (8 atoms): 9 s on 4 vCPUs (AMD EPYC).", "The learned potential PET-OMat, screening and relaxations of candidate slabs, 3 runs (at most 128 atoms): from 59 s (1 face) to 6.2 min (13 faces) on 16 vCPUs, summing to 8.2 min.", "r²SCAN relaxation in a fixed cell, 6 runs (cell with vacuum): from 12 s (32 atoms, 9 k-points, 2 steps) to 49 s (72 atoms, 3 k-points, 6 steps) on 16 vCPUs (AMD EPYC), summing to 2.7 min.", "r²SCAN single point, 4 runs (cell with vacuum): from 21 s (40 atoms, 9 k-points) to 75 s (48 atoms, 8 k-points) on 16 vCPUs (AMD EPYC), summing to 3.1 min.", "r²SCAN single point, 9 runs: from 7 s (8 atoms, 54 k-points) to 73 s (48 atoms, 3 k-points, cell with vacuum) on 4 vCPUs (AMD EPYC), summing to 4.8 min.", "r²SCAN single point with band energies, 3 runs (cell with vacuum): from 43 s (40 atoms, 9 k-points, bands at 13 k-points) to 2.9 min (72 atoms, 8 k-points, bands at 18 k-points) on 16 vCPUs (AMD EPYC), summing to 4.4 min.", "r²SCAN single point with band energies (8 atoms, 75 k-points, bands at 1 k-point): 8 s on 4 vCPUs (AMD EPYC).", "HSE06 single point with band energies (8 atoms, 75 k-points, bands at 2 k-points): 18 s on 16 vCPUs (AMD EPYC).", "HSE06 single point, 3 runs (cell with vacuum): from 3.5 min (24 atoms, 4 k-points) to 61 min (48 atoms, 3 k-points) on 16 vCPUs (AMD EPYC), summing to 69 min.", "Together these used 24 vCPU-hours.", "These runs were for 3 cuts of its faces together."]}}